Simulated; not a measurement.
{"property": "migration barrier of a dopant or an impurity", "host": "WS2", "host_structure": "bulk 2H", "guest": "Ge", "defect": "interstitial Ge", "charge": 0, "unpaired_electrons": 0, "choice_of_charge": "A rough first look in r²SCAN tried the charges +4, +2 and 0, and set aside +4, for which it had no lowest form that held its carriers. This one was taken as the lowest of the rest over part of the gap. It needn't be the stable one at a given Fermi level.", "definition": "The highest point of the lowest path that was found on which the guest can travel without end in at least one direction, counted from the defect's lowest form (a form is a relaxed local minimum), at a fixed charge and spin. As for diffusion in equilibrium, the path needn't pass through that form, though a guest that starts there has to get out of it first. The guest may take a host atom's site while that atom stays beside it (within 3.3 Å for the lowest form, unless the path has a lower one, and about 4.7 Å on the way, or 0.3 Å more in the larger cell). It leaves out the energy to form the defect, and any trapping at others.", "method": "Plane-wave PAW DFT in our DFT code, on the host's measured lattice (Schutte et al., 1987, doi:10.1016/0022-4596(87)90057-0), with the supercell fixed and all atoms free, but for one far atom in each layer, whose two coordinates along the layer were fixed to keep the layers in register. Forms were relaxed from many starts and joined by climbing-image elastic bands, in r²SCAN at 420 eV, in 72 sites with one mean-value k-point. The search then went on from its low forms and hops in 192 sites with one mean-value k-point. In all it took 151 relaxations and 98 bands in r²SCAN. r²SCAN's barrier is from single points on the deciding structures, at 520 eV with 2×2×2 k-points. HSE06's adds to each of those the change from r²SCAN to HSE06 in the 72-site cell, where both relaxed the forms and the bands. HSE06 had no search of its own. The barrier has no spin polarisation. Single points at 420 eV, with the searches' k-points, then tested the lowest form and the highest saddle against r²SCAN's triplet and, if that lay under 2.5 eV above, against a start with opposite spins. Warnings about magnetism can come from those. There is no zero-point, thermal, spin–orbit or added dispersion term.", "known_errors": "Against measured barriers of interstitials, r²SCAN missed 13 in covalent semiconductors, mostly silicon, by 0.11 eV on average (at worst 0.75 too low); 5 of H, Li and He in TiO₂, SnO₂ and In₂O₃ by 0.42 eV on average (at worst 1.15 too low); and 10 loosely measured ones, most in nitrides, by 0.43 eV on average (at worst 1.15 too low). HSE06 did about as well. None was of a halogen or in HfO₂, ZrO₂ or Al₂O₃, and a measured barrier can include trapping or be along a harder direction. The search can miss a lower form or path. A second one, with other random starts and twice the effort, moved 3 of 97 barriers by over 0.1 eV. VASP, on the same structures, came within 0.02 eV of 18 r²SCAN barriers of closed-shell defects in hosts with a gap, on average, and 0.11 at worst.", "doubts": ["Some of these results are doubtful; see the notes after them."], "migration_barrier_eV": {"r2SCAN": 0.67, "HSE06": 0.6}, "r2SCAN_barrier_is_for_travel": "within the (0 0 1) plane", "directions": {"about": "These are r²SCAN's as relaxed, and those by extent count from form A. Directions and planes are in the conventional cell, and stand for their equivalents, which together may span more dimensions than one path does. All but the lowest had a lighter search, and so are upper bounds.", "r2SCAN_barriers_by_extent_of_travel_eV": {"within the (0 0 1) plane": 0.69}}, "path": {"about": "Structures and energies here are r²SCAN's as relaxed, before the final single points, and energies count from form A. A letter stands for all of a form's copies by symmetry, and a hop may be taken either way. Up to five of the lowest forms are listed, with those on the path. Other atoms than those named may lie well off their sites.", "forms": {"A": {"r2SCAN_energy_eV": 0.0, "is": "Ge between the sites. Nearest to the guest are 6 S at 2.45 to 2.47 Å."}, "B": {"r2SCAN_energy_eV": 0.5, "is": "Ge between the sites. Nearest to the guest are 1 S at 2.16 Å, 1 S at 2.37 Å and 2 S at 2.60 to 2.61 Å."}, "C": {"r2SCAN_energy_eV": 1.17, "is": "Ge on a site of S, with a displaced S atom 2.2 Å from it. Nearest to the guest are 1 S at 2.20 Å and 3 W at 2.48 to 2.59 Å."}, "D": {"r2SCAN_energy_eV": 2.1, "is": "Ge between the sites. Nearest to the guest are 2 S at 2.16 Å, 1 W at 2.34 Å and 1 S at 2.58 Å."}, "E": {"r2SCAN_energy_eV": 3.41, "is": "Ge 0.8 Å from a site of W, with a displaced W atom 2.3 Å from it. Nearest to the guest are 2 S at 2.17 Å, 1 W at 2.31 Å and 2 W at 2.56 to 2.58 Å."}}, "hops": [{"hop": 1, "between": ["A", "A"], "largest_moves": "Ge by 3.2 Å", "r2SCAN_energies_along_it_eV": [0.0, 0.08, 0.45, 0.67, 0.69, 0.61, 0.23, 0.01], "is_the_highest": true}], "a_sequence_of_hops_that_repeats": [1], "at_the_highest_saddle": "Nearest to the guest are 2 S at 2.24 Å."}, "other_spins_with_energies_over_this_lowest_form": [{"unpaired_electrons": 2, "lowest_form_eV": {"r2SCAN": 0.04, "HSE06": 0.05}, "top_of_its_path_eV": {"r2SCAN": 0.86, "HSE06": 0.83}}], "r2SCAN_as_relaxed_by_sites_in_the_supercell_eV": {"72": 0.81, "192": 0.69, "72, for the larger cell's form and saddle": 0.8}, "structures": {"about": "The cells are the host's measured ones. The atoms are those within 4.5 Å of the guest, in Å from it, as r²SCAN relaxed them. The saddle needn't lie beside the lowest form.", "space_group": "P6_3/mmc (194)", "conventional_cell_ang": [[3.153, 0.0, 0.0], [-1.577, 2.731, 0.0], [0.0, 0.0, 12.323]], "supercell_ang": [[12.612, 0.0, 0.0], [-6.306, 10.922, 0.0], [0.0, 0.0, 24.646]], "lowest_form": ["Ge 0.00 0.00 0.00", "S 0.01 -1.82 -1.64", "S -0.01 1.82 1.64", "S 1.57 -0.91 1.64", "S -1.57 0.92 -1.64", "S -1.59 -0.92 1.65", "S 1.59 0.92 -1.65", "W -1.58 -0.91 -3.20", "W 1.58 0.91 3.20", "W 1.59 -0.90 -3.20", "W -0.01 -1.83 3.20", "W -1.59 0.91 3.20", "W 0.01 1.83 -3.20", "S -3.15 -1.82 -1.61", "S -0.01 -3.64 1.61", "S 3.15 -1.81 -1.61", "S 3.15 1.82 1.61", "S -3.15 1.82 1.61", "S 0.01 3.64 -1.61"], "highest_saddle": ["Ge 0.00 0.00 0.00", "S 0.00 1.14 -1.92", "S 0.00 -1.14 1.92", "S 1.55 -1.72 -1.64", "S -1.55 -1.72 -1.64", "S -1.55 1.72 1.64", "S 1.55 1.73 1.65", "W 0.00 -0.83 -3.28", "W 0.00 0.83 3.28", "S -3.10 0.99 -1.66", "S 3.10 -0.99 1.66", "S -3.11 -0.99 1.66", "S 3.11 1.00 -1.66", "W -1.64 1.93 -3.34", "W 1.64 -1.93 3.35", "W 1.64 1.94 -3.35", "W -1.64 -1.94 3.35", "S 1.58 -3.70 1.69", "S -1.58 -3.70 1.69", "S -1.58 3.70 -1.69", "S 1.58 3.70 -1.69"]}, "notes_on_the_results": {"doubts": ["r²SCAN's barrier changed by -0.12 eV from the smaller supercell to the larger, so it may not be converged in the cell's size. The larger has twice as many layers but is only 15% wider, so the guest is hardly more dilute along them."]}, "warnings_in_any_run_including_those_set_aside": {"cutoff_below_recommended": "The cutoff of 420 eV is below the recommended 500 eV.", "neb_end_point": "The last end point has a residual force of 0.155 eV/Å, so the barrier from this end point is underestimated.", "changed_orbitals": "An atom's p, d or f electrons moved to other orbitals or atoms between two SCF runs.", "barrier_in_doubt": "The path is highest at an end point, so it has no barrier, to the accuracy of force_tolerance.", "neb_electronic_states": "The barrier may be based on energies from two different electronic states.", "lost_moment": "An atom or the cell lost its initial magnetic moment.", "changed_spin": "The magnetic moment of an atom or the cell changed by 0.1 Bohr magnetons between two SCF runs.", "gap_may_close": "The band gap may be spurious or overestimated because this calculation uses exact exchange with too few k-points.", "changed_order": "The magnetic order differs from the initial order or from that of an earlier SCF run."}, "run_times": ["a first look at one charge, with several r²SCAN relaxations side by side, in our DFT code (73 atoms): 186 s on 16 vCPUs (AMD EPYC).", "a stretch of the search, which is many r²SCAN relaxations and elastic bands, in our DFT code, 6 runs (73 to 193 atoms): 712 to 6,777 s each on 16 vCPUs (AMD EPYC).", "r²SCAN single point, in our DFT code, 6 runs (73 atoms): 10 to 31 s each on 16 vCPUs (AMD EPYC).", "r²SCAN single point, at the higher cutoff and on the finer mesh, in our DFT code, 6 runs (193 atoms): 177 to 592 s each on 16 vCPUs (AMD EPYC).", "relaxations in r²SCAN and then in HSE06, in our DFT code, 2 runs (73 atoms): 107 to 226 s each on 16 vCPUs (AMD EPYC).", "elastic bands in r²SCAN and then in HSE06, with their ends' relaxations, in our DFT code, 4 runs (73 atoms): 405 to 2,245 s each on 16 vCPUs (AMD EPYC).", "HSE06 single point, in our DFT code, 2 runs (73 atoms): 65 to 183 s each on 16 vCPUs (AMD EPYC).", "r²SCAN single points that test a closed shell against spin-polarised states, in our DFT code (193 atoms): 680 s on 16 vCPUs (AMD EPYC).", "r²SCAN and HSE06 single points that test a closed shell against spin-polarised states, in our DFT code, 2 runs (73 atoms): 529 to 545 s each on 16 vCPUs (AMD EPYC).", "a stretch of the search, which is many r²SCAN relaxations and elastic bands, in our DFT code (193 atoms): 5,604 s on 32 vCPUs (AMD EPYC)."]}